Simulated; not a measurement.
{"formula": "EuIrGe2", "space_group": "Cmcm", "property": "altermagnetism and spin splitting", "method": {"name": "r²SCAN", "program": "dft", "known_error": "Its classing of a given order agreed with a second analysis for all 137 antiferromagnets in our tests, so it is as sure as the calculated order and structure."}, "notes": ["These values belong to the calculated collinear order, which may well not be the real one, and another order would have others.", "In the calculated order, spins are opposed in half of the Eu–Eu pairs at 4.28 Å and in all at 4.43 Å. The real crystal's pattern can be another.", "The values leave out spin–orbit coupling.", "The remaining notes are on the crystal's structure and ground state.", "r²SCAN puts Eu's filled 4f levels too high, which narrows the gap of a compound of divalent Eu or closes it, and its volume can be 5% too small. It also binds trivalent Eu too weakly, by about 0.6 eV for each Eu atom beyond its usual error, in our test against measurement.", "r²SCAN can choose the wrong magnetic order in a metal."], "structure": {"cell": {"a": 4.43, "b": 17.299, "c": 4.281}, "sites": [["Eu", "4c", 0, 0.1068, 0.25], ["Ir", "4c", 0, 0.3199, 0.25], ["Ge", "4c", 0, 0.4588, 0.25], ["Ge", "4c", 0, 0.7518, 0.25]], "relaxed_in": "r²SCAN", "starting_structure": "a calculated one from the Materials Project"}, "values": {"is_altermagnet": false, "largest_spin_moment_within_a_sphere_μB": 6.74}, "ground_state": {"method": "r²SCAN", "program": "dft", "energy_above_hull_meV_per_atom": 0, "magnetic_order": "antiferromagnetic"}, "notes_on_the_results": {"notes": ["It isn't an altermagnet, since a translation takes one spin's atoms to the other's, which makes the two spins' bands the same at every k-point. None of the orders that were searched is one."]}}